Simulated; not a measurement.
{"material": "amorphous SiO₂/largely crystalline HfO₂ with an oxide layer of 75% Sr and 25% Lu", "family": "dipole layers between amorphous silica and largely crystalline hafnia", "design": {"dopant": "Sr", "codopant": "Lu", "share": 25}, "added_cations_1e14_per_cm2": {"Lu": 1.81, "Sr": 5.44}, "method": "Learned potentials made this structure. NEP89 quenched the two films, and PET-MAD relaxed them, and then, with every mass set to 25 u, melted the middle of the stack at 5000 K, held it at 3200 K for 4.5 ps, cooled it to 1400 K in 9 ps and then to 100 K, and relaxed it. r²SCAN at 500 eV (PAW, Γ point, dipole correction) then relaxed it for up to 12 steps, towards 0.12 eV/Å. Atoms tagged 0 stayed where the potentials put them, and those tagged 2 moved as one body. The undoped stacks' and crystalline oxides' values were calculated beforehand in the DFT code, with the same PAW files. A threshold shift is the vacuum step of a blank, which is the same stack with a layer of HfO₂, less this stack's.", "check_against_measurements": "This method missed its check: for six elements, differences between mean shifts were 0.32 V off, where 0.25 was allowed and predicting no change gives 0.44. That supports a large change's direction, and not its size. The other quantities are unchecked. No measured shift was compared for Lu. Measured with Sr alone, in other stacks: the most negative of five caps of unknown dose (Kirsch et al., Applied Physics Letters, 2008), whose shifts were 0.25 to 0.6 V in size (Sivasubramani et al., VLSI Symposium 2007).", "limits": "There is no silicon channel, gate metal or fixed charge, and the layer was put at the interface by hand. The potentials have no explicit long-range electrostatics. PET-MAD's energies favour large dipoles more than r²SCAN's do, so it probably exaggerates differences between layers. The slab's free faces can set its gap. The melt's height is fixed by an assumed volume for each oxide, which the added thickness mostly repeats.", "note": "This is one small glass. Its step scatters from glass to glass by 0.6 to 1.2 V, depending on the layer, so only the mean of many is a prediction. A state's shares are as the DFT code divides it among the atoms, and another division would give other shares.", "zero_of_the_shifts": "The blank only adds HfO₂ to HfO₂, which should shift nothing, yet its vacuum step lies 0.26 ± 0.05 V from that of the stack with no layer, for an unknown cause. So the zero of these shifts is unsure by about that much, and those from the blank were mostly more negative than the measured ones.", "threshold_shift_of_all_cells_V": {"mean": -1.041, "standard_error": 0.085, "cells": 128, "mean_from_the_stack_with_no_layer": -0.776}, "r2SCAN": {"vacuum_step_hafnia_less_silica_eV": 0.521, "slab_gap_eV": 3.685, "highest_filled_state_shares": {"O": 0.95, "Si": 0.0, "Hf": 0.05, "Sr": 0.0, "Lu": 0.0}, "lowest_empty_state_shares": {"O": 0.66, "Si": 0.29, "Hf": 0.01, "Sr": 0.04, "Lu": 0.0}, "threshold_shift_V": -2.344, "largest_force_left_eV_per_angstrom": 0.089, "dopants": {"Lu": {"effective_coordination_number": 5.77, "oxygen_bond_angstrom": 2.213, "share_of_its_oxygens_on_Si": 0.33, "share_of_its_oxygens_on_Hf": 0.75}, "Sr": {"effective_coordination_number": 5.3, "oxygen_bond_angstrom": 2.566, "share_of_its_oxygens_on_Si": 0.72, "share_of_its_oxygens_on_Hf": 0.34}}, "Si_O_Si_bridges": 42, "oxygens_on_one_Si": 12, "O_O_bonds": 0}, "structure_from_the_learned_potentials": {"cell_angstrom": [10.5, 10.5, 29.0], "elements": "O O Si O O O O O O Si Si Si Si O O Si O Si O O O Si Si O O Si O O Si O O O O Si O Si Si O O Si O O O O O O O O Si O O O Si O O O O Si Si Si Si O Si Si O O O O O Si O O Hf O O Hf O Hf Hf O O O Hf Hf O O Hf O Hf O Hf O O O Hf O Hf O O O O O Hf O O O O O O O O O O O O O O O O Hf O O Hf Hf O O O Hf O O Hf Hf O O O Hf O O Hf Hf O Hf Hf Hf O O Sr O O O Sr Sr O O Sr O Sr Lu O Lu Sr", "tags": "11001001010010001110111011101010100111100110100101100101011000010011101021212121212121112222221211111221222211121111211111121122221122221221212211111111111111111", "positions_angstrom": [[9.956, 3.643, 14.534], [4.46, 8.504, 10.026], [0.344, 5.976, 6.283], [9.718, 9.804, 5.471], [0.239, 5.804, 16.006], [4.152, 6.838, 7.969], [7.251, 0.693, 5.355], [1.459, 5.38, 13.745], [0.529, 8.757, 7.59], [8.559, 0.015, 10.621], [0.458, 9.596, 8.962], [3.5, 6.407, 6.542], [4.345, 8.118, 11.65], [6.832, 5.11, 6.833], [0.654, 3.058, 8.014], [5.507, 4.121, 6.701], [7.092, 10.474, 9.805], [8.981, 8.354, 12.523], [7.887, 5.556, 9.252], [6.113, 8.684, 7.975], [3.034, 2.088, 8.329], [3.867, 3.275, 9.136], [8.314, 5.768, 10.877], [4.323, 5.068, 6.086], [0.109, 8.282, 12.182], [1.444, 9.047, 11.669], [6.233, 2.063, 12.355], [5.189, 3.599, 8.209], [1.492, 1.948, 8.831], [5.562, 2.706, 5.829], [6.992, 4.971, 11.565], [8.28, 10.356, 7.559], [8.958, 1.524, 10.828], [6.818, 10.139, 8.242], [4.544, 0.043, 5.439], [1.945, 1.623, 11.963], [1.554, 6.313, 15.168], [4.959, 8.996, 12.803], [9.547, 9.502, 9.779], [5.759, 1.071, 5.992], [3.595, 9.379, 7.59], [4.806, 6.536, 11.722], [4.715, 2.584, 10.369], [9.48, 6.137, 7.212], [3.482, 1.719, 12.487], [8.721, 3.647, 7.563], [3.735, 7.748, 5.58], [1.543, 9.084, 10.031], [0.486, 8.895, 5.956], [1.657, 2.014, 10.438], [8.234, 7.262, 11.544], [1.92, 6.02, 6.76], [4.563, 8.34, 8.394], [9.72, 5.11, 11.119], [1.916, 9.595, 5.511], [2.955, 4.457, 9.606], [0.292, 7.362, 5.386], [5.67, 5.407, 12.508], [4.787, 2.567, 11.999], [8.717, 0.44, 6.087], [3.476, 9.358, 5.961], [0.119, 4.393, 5.804], [10.071, 3.192, 6.798], [0.991, 3.764, 14.001], [9.642, 1.796, 6.086], [0.574, 0.648, 8.586], [2.676, 8.025, 11.962], [1.488, 0.079, 12.25], [4.609, 4.107, 12.585], [8.234, 5.179, 7.7], [8.419, 9.827, 12.105], [5.866, 0.78, 7.589], [6.65, 5.647, 22.118], [6.629, 5.327, 19.92], [4.901, 6.76, 21.827], [3.13, 6.343, 18.096], [6.649, 4.274, 23.59], [4.986, 3.894, 19.399], [1.403, 2.983, 23.218], [3.242, 2.803, 19.648], [3.152, 4.274, 23.589], [1.351, 4.95, 18.095], [8.402, 8.233, 23.214], [3.302, 1.203, 18.119], [1.404, 9.488, 21.631], [5.177, 0.153, 17.792], [8.433, 4.094, 19.42], [10.008, 0.177, 19.919], [3.15, 5.647, 22.115], [3.151, 9.524, 23.59], [10.151, 0.4, 22.114], [10.151, 4.276, 23.591], [3.151, 1.833, 23.645], [6.651, 7.083, 23.643], [1.138, 9.082, 16.541], [1.403, 4.238, 21.634], [6.475, 6.698, 18.2], [10.074, 2.819, 19.746], [3.208, 5.4, 19.895], [6.758, 8.159, 19.471], [10.363, 0.146, 16.485], [8.399, 4.238, 21.635], [8.402, 2.983, 23.217], [8.174, 0.155, 17.924], [10.151, 1.835, 23.642], [3.15, 7.083, 23.64], [4.901, 1.512, 21.827], [10.151, 7.086, 23.642], [3.378, 0.102, 19.795], [9.563, 7.915, 19.515], [10.138, 5.338, 19.955], [8.4, 9.488, 21.63], [6.637, 0.138, 20.085], [1.623, 7.707, 18.015], [1.538, 7.928, 14.951], [8.376, 5.621, 17.915], [8.401, 6.763, 21.826], [2.706, 10.302, 16.737], [6.725, 3.047, 15.754], [6.63, 1.723, 17.178], [9.809, 8.091, 16.888], [8.958, 2.84, 17.499], [9.965, 1.243, 18.258], [6.651, 0.397, 22.117], [1.172, 2.869, 12.679], [1.346, 2.149, 17.973], [10.15, 9.526, 23.583], [1.402, 8.233, 23.214], [4.901, 9.485, 21.633], [1.403, 1.515, 21.827], [8.367, 9.452, 19.623], [1.412, 3.706, 19.671], [4.902, 4.236, 21.632], [6.652, 1.833, 23.643], [6.652, 9.524, 23.589], [4.902, 8.231, 23.216], [6.914, 0.35, 15.548], [8.401, 1.514, 21.826], [3.151, 0.398, 22.118], [10.269, 6.653, 18.272], [1.401, 6.763, 21.825], [5.08, 9.506, 19.472], [10.15, 5.648, 22.118], [4.902, 2.982, 23.216], [6.889, 7.72, 16.513], [4.513, 7.783, 18.365], [4.958, 9.311, 15.209], [4.658, 2.612, 17.528], [6.757, 2.891, 19.056], [4.975, 5.26, 17.82], [7.968, 1.952, 13.883], [7.206, 2.811, 9.991], [2.938, 6.015, 16.011], [1.942, 3.31, 15.226], [8.237, 5.914, 15.147], [8.713, 8.17, 14.097], [1.591, 5.566, 11.137], [8.34, 9.329, 16.021], [6.091, 5.697, 14.012], [0.343, 3.678, 16.599], [4.559, 4.122, 15.421]]}, "structure_after_r2SCAN": {"cell_angstrom": [10.5, 10.5, 29.0], "elements": "O O Si O O O O O O Si Si Si Si O O Si O Si O O O Si Si O O Si O O Si O O O O Si O Si Si O O Si O O O O O O O O Si O O O Si O O O O Si Si Si Si O Si Si O O O O O Si O O Hf O O Hf O Hf Hf O O O Hf Hf O O Hf O Hf O Hf O O O Hf O Hf O O O O O Hf O O O O O O O O O O O O O O O O Hf O O Hf Hf O O O Hf O O Hf Hf O O O Hf O O Hf Hf O Hf Hf Hf O O Sr O O O Sr Sr O O Sr O Sr Lu O Lu Sr", "tags": "11001001010010001110111011101010100111100110100101100101011000010011101021212121212121112222221211111221222211121111211111121122221122221221212211111111111111111", "positions_angstrom": [[9.892, 3.235, 14.327], [4.477, 8.468, 10.016], [0.344, 5.976, 6.283], [9.718, 9.804, 5.471], [0.255, 5.318, 15.823], [4.152, 6.838, 7.969], [7.251, 0.693, 5.355], [1.398, 4.985, 13.539], [0.529, 8.757, 7.59], [8.559, -0.1, 10.644], [0.458, 9.596, 8.962], [3.5, 6.407, 6.542], [4.352, 7.954, 11.601], [6.832, 5.11, 6.833], [0.654, 3.058, 8.014], [5.507, 4.121, 6.701], [7.102, 10.427, 9.81], [9.012, 8.127, 12.407], [7.834, 5.534, 9.212], [6.113, 8.684, 7.975], [3.044, 2.057, 8.112], [3.874, 3.142, 9.064], [8.278, 5.641, 10.813], [4.323, 5.068, 6.086], [0.124, 8.073, 12.022], [1.474, 8.851, 11.581], [6.252, 1.923, 12.212], [5.189, 3.599, 8.209], [1.552, 1.911, 8.745], [5.562, 2.706, 5.829], [6.985, 4.827, 11.494], [8.28, 10.356, 7.559], [8.962, 1.394, 10.922], [6.818, 10.139, 8.242], [4.544, 0.043, 5.439], [2.009, 1.374, 11.861], [1.554, 5.846, 14.985], [4.924, 8.794, 12.789], [9.549, 9.45, 9.752], [5.759, 1.071, 5.992], [3.595, 9.379, 7.59], [4.839, 6.384, 11.609], [4.713, 2.341, 10.228], [9.48, 6.137, 7.212], [3.518, 1.536, 12.432], [8.721, 3.647, 7.563], [3.735, 7.748, 5.58], [1.569, 9.017, 9.958], [0.486, 8.895, 5.956], [1.918, 1.726, 10.307], [8.217, 7.16, 11.364], [1.92, 6.02, 6.76], [4.563, 8.34, 8.394], [9.663, 4.931, 11.025], [1.916, 9.595, 5.511], [2.917, 4.267, 9.581], [0.292, 7.362, 5.386], [5.632, 5.213, 12.408], [4.789, 2.375, 11.859], [8.717, 0.44, 6.087], [3.476, 9.358, 5.961], [0.119, 4.393, 5.804], [10.071, 3.192, 6.798], [0.914, 3.387, 13.783], [9.642, 1.796, 6.086], [0.574, 0.648, 8.586], [2.678, 7.798, 11.835], [1.534, -0.147, 12.216], [4.568, 3.927, 12.37], [8.234, 5.179, 7.7], [8.446, 9.636, 12.096], [5.866, 0.78, 7.589], [6.704, 4.976, 21.841], [6.665, 4.705, 19.64], [4.955, 6.089, 21.55], [3.164, 5.76, 17.857], [6.703, 3.603, 23.313], [5.001, 3.295, 19.142], [1.457, 2.312, 22.941], [3.274, 2.178, 19.402], [3.206, 3.603, 23.312], [1.425, 4.361, 17.84], [8.456, 7.562, 22.937], [3.337, 0.608, 17.904], [1.458, 8.818, 21.354], [5.205, -0.432, 17.542], [8.463, 3.482, 19.15], [10.08, -0.475, 19.617], [3.204, 4.976, 21.838], [3.205, 8.853, 23.313], [10.205, -0.271, 21.837], [10.205, 3.606, 23.314], [3.205, 1.162, 23.368], [6.705, 6.412, 23.366], [1.122, 8.547, 16.354], [1.457, 3.567, 21.357], [6.506, 6.094, 17.943], [10.097, 2.18, 19.492], [3.282, 4.777, 19.628], [6.813, 7.531, 19.214], [10.362, -0.387, 16.192], [8.453, 3.567, 21.358], [8.456, 2.312, 22.94], [8.195, -0.4, 17.696], [10.205, 1.164, 23.365], [3.204, 6.412, 23.363], [4.955, 0.841, 21.55], [10.205, 6.415, 23.365], [3.427, -0.529, 19.544], [9.643, 7.258, 19.403], [10.198, 4.67, 19.674], [8.454, 8.817, 21.353], [6.704, -0.508, 19.811], [1.659, 7.123, 17.773], [1.516, 7.45, 14.741], [8.424, 5.052, 17.658], [8.455, 6.092, 21.549], [2.721, 9.708, 16.535], [6.736, 2.547, 15.54], [6.644, 1.184, 16.942], [9.788, 7.602, 16.792], [8.97, 2.279, 17.255], [9.973, 0.656, 18.007], [6.705, -0.274, 21.84], [1.09, 2.579, 12.413], [1.373, 1.566, 17.702], [10.204, 8.855, 23.306], [1.456, 7.562, 22.937], [4.955, 8.814, 21.356], [1.457, 0.844, 21.55], [8.439, 8.801, 19.356], [1.433, 3.072, 19.402], [4.956, 3.565, 21.355], [6.706, 1.162, 23.366], [6.706, 8.853, 23.312], [4.956, 7.56, 22.939], [6.922, -0.158, 15.335], [8.455, 0.843, 21.549], [3.205, -0.273, 21.841], [10.313, 6.082, 18.083], [1.455, 6.092, 21.548], [5.141, 8.891, 19.222], [10.204, 4.978, 21.841], [4.956, 2.311, 22.939], [6.941, 7.183, 16.309], [4.555, 7.199, 18.094], [4.934, 8.746, 15.239], [4.676, 2.029, 17.271], [6.78, 2.281, 18.819], [4.991, 4.671, 17.54], [7.982, 1.463, 13.72], [7.262, 2.708, 10.004], [2.957, 5.518, 15.758], [1.896, 2.853, 14.946], [8.26, 5.42, 14.963], [8.778, 7.759, 13.935], [1.534, 5.421, 11.06], [8.351, 8.831, 15.828], [6.021, 5.405, 13.929], [0.344, 3.138, 16.386], [4.57, 3.604, 15.213]]}, "run_times": ["melt and quench of 2 cells with the learned potential PET-MAD, 64 runs (161 atoms): 2,335 to 5,266 s each on 4 vCPUs (AMD EPYC, Intel Xeon).", "r²SCAN relaxation, 128 runs (161 atoms): 110 to 1,275 s each on 16 vCPUs (AMD EPYC, Intel Xeon).", "HSE06 single point, 4 runs (161 atoms): 382 to 676 s each on 16 vCPUs (AMD EPYC)."]}